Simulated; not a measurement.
{"formula": "YbOCl", "space_group": "R-3m", "property": "dielectric response", "method": {"name": "r²SCAN+rVV10 finite displacements for the vibrations and the Born charges, by forces and Berry phases, and HSE06 perturbation theory for the electronic permittivity, at 0 K, in its magnetic order", "program": "dft", "known_error": "In our tests of this method on magnetic insulators in which HSE06 gave a value, most of them with a U, the electronic permittivity was typically 5% from the measured one (12 crystals, whose mean errors reached 10%), and the static one typically 7% (15, many measured at room temperature, whose mean errors reached 21%), but no tested crystal was made of layers or chains."}, "notes": ["Perturbation theory here doesn't take r²SCAN with spin, so the electronic permittivity is HSE06's, on the same structure.", "The indices and the reflectance, at normal incidence, hold well below the gap and above the vibrations, and the polarisability is by Clausius and Mossotti's relation. A single permittivity is a mean over directions, and the single index and the reflectance follow from the mean electronic permittivity. The principal indices are listed lowest first, and the birefringence is their spread.", "Tensors have x along a and y in the plane of a and b, and a Born tensor is that of the atom at its site's listed position, with a row for each direction of the field.", "The listed frequencies are harmonic, at Γ and transverse, with each degenerate set given once. Stability away from Γ wasn't calculated.", "The values leave out spin–orbit coupling.", "The remaining notes are on the crystal's structure and ground state.", "r²SCAN binds trivalent Yb too weakly, by about 0.6 eV for each Yb atom beyond its usual error, and divalent YbCl₂ by 0.4, in our tests against measurement. It also puts Yb's filled 4f levels too high, which narrows the gap of a compound of divalent Yb or closes it.", "Beside the open 4f shell of trivalent Ce, Eu or Yb, the gap in r²SCAN+rVV10 usually opens at the 4f levels, and was 4 to 8 times too narrow in our tests on five oxides.", "r²SCAN+rVV10 can choose the wrong magnetic order, or give one to a crystal that really has none."], "caution": "Some of these results are doubtful; see the notes after them.", "values": {"static_permittivity": 7.17, "electronic_permittivity": 3.36, "ionic_permittivity": 3.81, "refractive_index": 1.83, "principal_refractive_indices": [1.772, 1.864, 1.864], "birefringence": 0.092, "reflectance_below_the_gap": 0.087, "electronic_polarisability_Å3_per_formula_unit": 5.76, "static_permittivity_tensor": [[8.44, 0, 0], [0, 8.44, 0], [0, 0, 4.63]], "electronic_permittivity_tensor": [[3.47, 0, 0], [0, 3.47, 0], [0, 0, 3.14]], "born_charges_e": [{"site": "Yb", "mean": 3.28, "tensor": [[3.65, 0, 0], [0, 3.65, 0], [0, 0, 2.54]]}, {"site": "O", "mean": -2.18, "tensor": [[-2.48, 0, 0], [0, -2.48, 0], [0, 0, -1.58]]}, {"site": "Cl", "mean": -1.1, "tensor": [[-1.17, 0, 0], [0, -1.17, 0], [0, 0, -0.97]]}], "infrared_active_frequencies_cm-1": [167, 232, 396, 484], "permittivity_that_each_adds": [1.7, 0.28, 1.61, 0.22], "other_optical_frequencies_cm-1": [87, 142, 170, 268, 457, 486], "highest_polar_longitudinal_frequency_cm-1": 534}, "structure": {"cell": {"a": 3.71, "c": 27.546}, "sites": [["Yb", "6c", 0, 0, 0.1157], ["O", "6c", 0, 0, 0.1968], ["Cl", "6c", 0, 0, 0.3872]], "relaxed_in": "r²SCAN+rVV10", "starting_structure": "a calculated one from the Materials Project"}, "ground_state": {"method": "r²SCAN+rVV10", "program": "dft", "energy_above_hull_meV_per_atom": 0, "magnetic_order": "ferromagnetic", "kind_of_order_is_decided_in_this_method": false}, "notes_on_the_results": {"notes": ["Of the 3.81 that the ions add to the mean permittivity, 1.70 comes from the vibration at 167 cm⁻¹ (kinetic energy 83% Cl and 17% Yb) and 1.61 from that at 396 cm⁻¹ (93% O). The polar vibrations' mean frequency, weighted by what each adds and taken over inverse squares, is 221 cm⁻¹.", "The lowest optical vibration's kinetic energy is 78% Yb and 19% Cl, and the highest one's 99% O.", "Where the gap without exact exchange is narrow or closed, as it is here, HSE06's electronic permittivity can be far off.", "The structure's symmetry forbids piezoelectricity.", "For comparison, the crystal was relaxed again and calculated wholly in PBEsol, with a U of 5.4 eV on Yb, without dispersion forces. Its volume there is 4.8% larger. Its gap on the k-mesh is then 1.51 eV. That gives a mean electronic permittivity of 3.59 and a static one of 7.30, with the lowest vibration at 85 cm⁻¹. That relaxation, and any run in PBEsol with phonons or Berry phases, count in this record's times, but not in its values.", "The remaining notes are on the crystal's structure and ground state.", "Only estimates put some other structures of this formula higher, so one may still be lower. They rest partly on a stored DFT result in the DFT code's r²SCAN, shifted by a fit to the scale of the DFT code's r²SCAN+rVV10, and partly on a structure that a learned potential relaxed, and DFT didn't.", "The magnetic order is undecided, since the lowest states are too close to rank with confidence.", "The gap depends on the order: in r²SCAN+rVV10 and on the same k-points, another state, with opposed spins and no net moment, has a gap that is 0.08 eV wider."]}, "run_times": {"this_property": ["r²SCAN+rVV10 finite-difference Γ-point phonons with their ground state (6 atoms, 432 k-points, spin-polarised): 3.2 min on 16 vCPUs (AMD EPYC).", "r²SCAN+rVV10 single point with Berry-phase polarisation, 7 runs (6 atoms, 10×10×10 k-mesh, spin-polarised): 33 s to 1.7 min each on 16 vCPUs (AMD EPYC), summing to 9.6 min.", "HSE06 single point (6 atoms, 100 k-points, spin-polarised): 86 s on 16 vCPUs (AMD EPYC).", "HSE06 DFPT permittivity and Born charges with their ground state (6 atoms, 100 k-points, spin-polarised): 4.7 h on 32 vCPUs (Intel Xeon).", "PBEsol+U single point, 4 runs (6 atoms, spin-polarised): from 5 s (64 k-points, light settings) to 8 s (100 k-points) on 4 vCPUs (AMD EPYC), summing to 25 s.", "PBEsol+U search for the lowest filling of the orbitals, 2 runs (6 atoms, 25 k-points, spin-polarised, light settings): 4 to 16 s each on 4 vCPUs (AMD EPYC).", "PBEsol+U relaxation, 2 runs (6 atoms, spin-polarised): 31 s (432 k-points, 2 steps) and 68 s (100 k-points, 15 steps) on 4 vCPUs (AMD EPYC).", "PBEsol+U single point with band energies, 2 runs (6 atoms, 432 k-points, spin-polarised): 15 s (bands at 15 k-points) and 21 s (bands at 83 k-points) on 4 vCPUs (AMD EPYC).", "PBEsol+U DFPT Γ-point phonons, permittivity and Born charges with their ground state (6 atoms, 169 k-points, spin-polarised): 3.7 min on 16 vCPUs (AMD EPYC).", "Together these used 156 vCPU-hours."]}}